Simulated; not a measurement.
{"formula": "ScRu4Ga3", "space_group": "Pmmm", "property": "orbital make-up of the electronic states", "method": {"name": "r²SCAN, with Löwdin's projections of the states", "program": "our DFT code", "known_error": "In our tests on 61 crystals, our DFT code and VASP agreed within 0.05 eV on a centre and 1 point on a share nine times in ten, but another choice of orbitals often changes a share by 10 to 60% of itself, and typically moves a centre by 0.1 eV, or by 0.3 for an early metal's d and 0.7 for a metal's p."}, "notes": ["Our DFT code projects the states on free atoms' orbitals, made orthogonal by Löwdin's method, and our own script averages over energy, so counts and shares are approximate.", "A shell's centre is the mean energy of the middle 80% of its filled states, over all its element's atoms, and its marks are the means around their 10% and 90% points. Its count includes its share of the bonds, so a formally empty shell has one too.", "Energies are from the Fermi level, and states are counted down to −12 eV, or −17 for Sc 3d, Ga 4s and Ga 4p. A shell may have gaps between its marks, so its centre is a mean and needn't be a level. Weight in a distant band can pull a mark far out, and the centre too.", "Densities of states are of both spins, and are converged to about 5%, except beside narrow peaks and in dips. Those at the Fermi level are averaged over about 0.1 eV, so beside a steep edge they take in its tail.", "The rest of the states lies in shells that aren't named, such as most elements' outer s, or in no orbital, as between the atoms. Most metals' empty p shells aren't projected on, so their neighbours' counts and shares take in part of that weight.", "The d shell of Sc is wide enough to take in part of the neighbours' states, so its weight in the filled states and at the Fermi level can be too high.", "The remaining notes are on the crystal's structure and ground state.", "r²SCAN can give a metal moments that are too large, or that the real one lacks, and can choose the wrong order."], "caution": "The crystal's structure or ground state is in some doubt; see the notes after the results.", "structure": {"cell": {"a": 3.098, "b": 4.26, "c": 8.578}, "sites": [["Sc", "1a", 0, 0, 0], ["Ru", "1f", 0.5, 0.5, 0], ["Ru", "1h", 0.5, 0.5, 0.5], ["Ru", "2s", 0.5, 0, 0.2654], ["Ga", "1c", 0, 0, 0.5], ["Ga", "2r", 0, 0.5, 0.2462]], "relaxed_in": "r²SCAN", "starting_structure": "a calculated one from the Alexandria database"}, "values": {"filled_shells": {"Sc 3d": {"electrons_per_atom": 1.8, "centre_eV": -2.27, "lower_mark_eV": -4.7, "upper_mark_eV": -0.8}, "Ru 4d": {"electrons_per_atom": 7.5, "centre_eV": -2.04, "lower_mark_eV": -4.4, "upper_mark_eV": -0.5}, "Ga 4s": {"electrons_per_atom": 1.0, "centre_eV": -7.25, "lower_mark_eV": -9.1, "upper_mark_eV": -4.0}, "Ga 4p": {"electrons_per_atom": 2.1, "centre_eV": -3.57, "lower_mark_eV": -7.2, "upper_mark_eV": -1.1}}, "states_at_the_fermi_level_per_eV_per_atom": 0.61, "mean_states_per_eV_per_atom_in_ranges_from_the_fermi_level": {"−1.5 to 0 eV": 1.13, "−0.3 to 0 eV": 0.82, "0 to 0.3 eV": 0.6, "0 to 1.5 eV": 0.31}, "shares_at_the_fermi_level_percent": {"Ru 4d": 83, "Ga 4p": 9, "Sc 3d": 3, "Ga 4s": 1, "the rest": 5}, "states_at_the_fermi_level_per_eV_per_atom_of_its_element": {"Sc 3d": 0.13, "Ru 4d": 1.0, "Ga 4s": 0.017, "Ga 4p": 0.14}}, "ground_state": {"method": "r²SCAN", "program": "our DFT code", "energy_above_hull_meV_per_atom": 25, "magnetic_order": "ferromagnetic", "kind_of_order_is_decided_in_this_method": false}, "notes_on_the_results": {"notes": ["Within 1.5 eV of the Fermi level the density of states, per eV and atom and averaged over about 0.1 eV, is highest (1.38) at −0.90 eV. Within 1.5 eV of the Fermi level it is lowest (0.15) at +1.25 eV.", "The remaining notes are on the crystal's structure and ground state.", "The magnetic order is undecided, since the lowest states are too close to rank with confidence.", "The ground state leaves out spin–orbit coupling, which is strong on Ru, and can change or remove the moments, and with them the order and any gap."]}, "run_times": {"this_property": ["Our DFT code, r²SCAN single point with density of states (8 atoms, 352 k-points, 2,688-point k-mesh for the density of states, spin-polarised): 46 s on 16 vCPUs (AMD EPYC)."]}}